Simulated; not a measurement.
{"formula": "MgVPd14", "space_group": "P4/mmm", "property": "relaxed structure and formation energy", "method": {"name": "r²SCAN", "program": "dft", "known_error": "On magnetic metals in our tests, it missed measured formation enthalpies by 0.08 eV per atom and volumes by 2% on average. Its competing phases and elements may have used any of our builds. Put on one zero, their energies agreed within 0.13 meV per atom in nine of ten, but about one magnetic run in fifty ended in another state."}, "notes": ["A learned potential took the relaxation's first steps, and DFT finished it. No distortion of lower symmetry was looked for, except any that an order of spins or orbitals brings, so the crystal may be unstable against one.", "The hull is built from a list of measured and predicted phases of these elements, in the same method. Most of those were relaxed by a learned potential and then loosely by DFT, which in a few left the potential's cell as it was.", "In our tests the cohesive energies of 22 transition metals missed by 0.4 eV per atom on average, and a compound carries its elements' errors in proportion.", "The states at the Fermi level are averaged over about 0.1 eV.", "A label such as Pd1 counts that element's sites, in the structure's order.", "The formation energy is relative to hcp Mg, bcc V and fcc Pd (ferromagnetic in r²SCAN, unlike the real metal; the moments lower that metal by about 10 meV per Pd atom).", "Our list of phases has no other structure of this formula, so none was compared.", "r²SCAN can give a metal moments that are too large, or that the real one lacks, and can choose the wrong order."], "structure": {"cell": {"a": 5.51, "c": 7.828}, "sites": [["Mg", "1a", 0, 0, 0], ["V", "1c", 0.5, 0.5, 0], ["Pd", "1b", 0, 0, 0.5], ["Pd", "1d", 0.5, 0.5, 0.5], ["Pd", "2e", 0, 0.5, 0.5], ["Pd", "2f", 0, 0.5, 0], ["Pd", "8r", 0.2528, 0.2528, 0.2446]], "relaxed_in": "r²SCAN", "before_relaxation": {"source": "a calculated one from the Alexandria database", "space_group": "P4/mmm", "cell": {"a": 5.592, "c": 7.803}, "sites": [["Mg", "1a", 0, 0, 0], ["V", "1c", 0.5, 0.5, 0], ["Pd", "1b", 0, 0, 0.5], ["Pd", "1d", 0.5, 0.5, 0.5], ["Pd", "2e", 0, 0.5, 0.5], ["Pd", "2f", 0, 0.5, 0], ["Pd", "8r", 0.2537, 0.2537, 0.2438]]}}, "values": {"formation_energy_eV_per_atom": -0.206, "energy_above_hull_meV_per_atom": 20, "cohesive_energy_eV_per_atom": 4.19, "band_gap_eV": 0.0, "states_at_fermi_level_per_eV_per_atom": 1.09, "unenhanced_sommerfeld_coefficient_mJ_per_K2_per_mol_of_atoms": 2.58, "density_g_per_cm3": 10.94, "volume_Å3_per_atom": 14.85, "magnetic_order": "ferromagnetic", "kind_of_order_is_decided_in_this_method": true, "net_moment_μB_per_formula_unit": 0.46, "dimensions_of_bonding": 3, "is_polar": false, "nearest_neighbours_Å": {"Pd–Pd": 2.72, "V–Pd": 2.72, "Mg–Pd": 2.75}, "neighbours": {"Mg": "12 Pd at 2.75 Å [cuboctahedron]", "V": "12 Pd (8 at 2.72 and 4 at 2.75 Å) [cuboctahedron]", "Pd1, Pd2 and Pd3": "12 Pd at 2.75 to 2.81 Å [cuboctahedron]", "Pd4": "8 Pd at 2.73 Å, 2 Mg at 2.75 Å and 2 V at 2.75 Å [cuboctahedron]", "Pd5": "1 V at 2.72 Å, 10 Pd at 2.72 to 2.81 Å and 1 Mg at 2.75 Å [cuboctahedron]"}, "shortest_distances_of_other_pairs_Å": {"Mg–V": 3.9}, "lowest_mixture_of_other_formulas": [{"formula": "VPd8", "space_group": "I4/mmm", "share_of_atoms": 0.562, "formation_energy_eV_per_atom": -0.173, "structure_is_by_analogy": true}, {"formula": "MgPd7", "space_group": "Fm-3m", "share_of_atoms": 0.25, "formation_energy_eV_per_atom": -0.263, "structure_is_by_analogy": true}, {"formula": "MgPd5", "space_group": "Cmmm", "share_of_atoms": 0.188, "formation_energy_eV_per_atom": -0.334, "structure_is_from": "Alexandria"}], "energy_above_that_mixture_meV_per_atom": 20}, "run_times": {"relaxation_and_ground_state": ["The learned potential PET-OMat, first guess at the structure, which DFT may not use (16 atoms): 10 s on 4 vCPUs (AMD EPYC).", "r²SCAN single point, 5 runs (16 atoms): from 38 s (150 k-points, light settings) to 70 s (192 k-points, spin-polarised, light settings) on 4 vCPUs (Intel Xeon), summing to 4.6 min.", "r²SCAN single point, 9 runs (spin-polarised): from 15 s (16 atoms, 256 k-points, light settings) to 2.7 min (32 atoms, 96 k-points, light settings) on 16 vCPUs (Intel Xeon), summing to 12 min.", "r²SCAN relaxation (16 atoms, 150 k-points, spin-polarised, 5 steps): 27 s on 16 vCPUs (Intel Xeon).", "r²SCAN single point with band energies (16 atoms, 864 k-points, bands at 100 k-points, spin-polarised): 90 s on 16 vCPUs (Intel Xeon).", "Together these used 4.1 vCPU-hours."]}}